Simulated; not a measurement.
{"material": "amorphous ZnSnO₃", "defect": "La in place of Sn", "method": "These results are calculated by density functional theory, in the hybrid HSE06 unless a key names another functional. The film is modelled by 6 periodic cells, with no surface, which were chosen from 8 for a low energy and a wide gap. First the learned potential PET-MAD-S 1.6 quenched them from the melt at about 60 K/ps, with springs to keep hot anions from pairing. r²SCAN then aged each by keeping whichever of over 100 local disturbances lowered it, and r²SCAN+rVV10 relaxed it to zero stress. Plain r²SCAN then relaxed its atoms once more. Each site is a random Sn atom of a cell. The film only relaxes about the defect, and isn't melted or annealed with it, so an impurity that was there during growth may be bonded otherwise. Our plane-wave PAW DFT code relaxed each charge at fixed volume and spin, first in r²SCAN (500 eV) from distorted starts and from the neighbouring charges' structures, and then in HSE06 (450 eV) from the best of those, at the k-point (¼, ¼, ¼), with Γ too for the band edges. Spin–orbit coupling and zero-point motion are left out. Charged cells have Kumagai and Oba's correction, and vertical levels that of Gake et al., both in our own code, with the film's dielectric constants from perturbation theory in r²SCAN, at Γ in one to three of its cells.", "known_error": "In our tests, mostly on vacancies, H and main-group guests in oxides and nitrides, a site's thermodynamic level in HSE06 moved by 0.05 eV in VASP at the same structures (root mean square), by 0.2 in a cell four times as large, and by 0.2 with 60% more starts, which moved a mean of six sites by 0.1. Most hardly moved, and a few by 1 eV or more. Those starts moved HSE06's vertical levels by 0.4 eV, and formation energies in both HSE06 and r²SCAN by 0.2, apart from two sites in Si₃N₄. Where we compared them, HSE06's gaps of such cells lay from about 1.5 eV under measured ones (SiO₂ and AlN) to about 1 over (Nb₂O₅), so whether a level near an edge is in a real film's gap isn't settled.", "check_against_measurements": "In HSE06, eleven vertical levels in amorphous oxides were 0.9 eV from measured absorption, photoemission and detrapping energies (root mean square), which misses our bar of 0.6, though an absorption also has the attraction that these leave out. The error in a change was 1.2 eV, against 2.1 for predicting none. HSE06's thermodynamic levels in two silicate glasses failed against redox potentials in melts: under 80% of pairs were in order, and changes were worse than predicting none. A melt compensates each charge and these cells don't, and the errors follow the defect's charge, by about 1 eV for each unit.", "definitions": "A level is the Fermi level at which two relaxed charges are equal in energy, whatever barrier lies between them. A vertical level keeps the atoms of its first charge, and has no attraction between electron and hole. Each method's edges are its own highest filled and lowest empty levels of the same cell with nothing added. They can be tail states, and they and the film's own traps can lie on the miscoordinated atoms that a fast quench leaves. U is the level at which a charge gains an electron less that at which it loses one. It is given only at sites where every carrier is on or beside the defect, and the spin on the La changes in both steps with no bond between anions made or broken, so its mean needn't be the difference of the mean levels. A carrier counts as spread if under about half of it lies in a sphere of 15 atoms' volume. So small a cell can't hold a shallow, hydrogen-like state. A state with no unpaired electron is spin-restricted. Each method has its own state of each charge, which is the lowest that it found, except that one with a spread carrier has to be 0.7 eV lower to count, and one with a carrier trapped elsewhere 0.5 eV. Charges that weren't tried can be lower, as the film itself can trap further carriers. A bond is any contact within 0.45 Å of the covalent radii's sum that no third atom bridges at over 80°. Formation energies have the Fermi level at the method's own valence edge, and exchange atoms with double hcp La and grey Sn. They leave out what the glass itself gained, where undoing the defect shows a gain. If the La held all the change, its formal valence would be the charge plus 4. An atom's spin or share is that in its Voronoi cell.", "charges_tried": ["0", "−1"], "site": "3 of 6", "place_angstrom": [0.3, 7.62, 1.49], "bonds_of_the_Sn_that_was_there_in_r2scan": "O at 1.96, O at 1.97, O at 2.03, O at 2.03, O at 2.25 Å", "the_host_cells_atoms_by_number_of_bonds_in_r2scan": {"O": {"2": 1, "3": 41, "4": 21}, "Sn": {"5": 8, "6": 13}, "Zn": {"3": 1, "4": 14, "5": 4, "6": 2}}, "structure_before_relaxing_made_from_the_r2scan_host": {"lattice_angstrom": [[10.747, 0.144, -0.182], [0.147, 10.526, 0.049], [-0.184, 0.046, 11.18]], "positions_angstrom": {"O1": [6.82, 2.32, 3.03], "O2": [4.35, 3.52, 1.99], "O3": [1.56, 0.94, 6.04], "O4": [7.08, 4.97, 2.16], "O5": [7.14, 5.18, 10.19], "O6": [6.42, 7.55, 11.11], "O7": [0.71, 6.9, 3.34], "O8": [3.23, 8.12, 7.2], "O9": [0.74, 7.63, 8.94], "O10": [10.51, 2.65, 7.23], "O11": [6.97, 9.9, 4.93], "O12": [10.38, 9.88, 4.13], "O13": [8.14, 3.71, 7.45], "O14": [9.22, 7.09, 1.08], "O15": [3.57, 2.72, 4.44], "O16": [8.65, 7.45, 4.79], "O17": [3.98, 8.42, 2.37], "O18": [5.56, 3.56, 8.51], "O19": [9.0, 10.28, 1.5], "O20": [3.34, 8.8, 10.35], "O21": [5.9, 2.5, 5.88], "O22": [1.92, 6.29, 5.55], "O23": [2.6, 9.15, 4.46], "O24": [1.3, 2.21, 9.91], "O25": [6.49, 4.95, 4.73], "O26": [5.84, 9.94, 0.78], "O27": [9.66, 2.1, 3.39], "O28": [3.05, 2.8, 7.58], "O29": [10.32, 4.84, 9.75], "O30": [8.89, 2.28, 9.84], "O31": [3.14, 5.52, 3.11], "O32": [10.57, 8.87, 6.55], "O33": [1.15, 9.35, 1.92], "O34": [1.94, 5.27, 8.32], "O35": [4.54, 6.24, 0.67], "O36": [6.33, 1.92, 11.17], "O37": [4.6, 0.31, 3.54], "O38": [4.3, 4.94, 6.59], "O39": [1.01, 3.81, 4.9], "O40": [1.94, 10.29, 8.63], "O41": [1.55, 3.63, 1.38], "O42": [9.92, 10.72, 8.69], "O43": [3.38, 4.0, 10.57], "O44": [7.91, 9.71, 10.26], "O45": [10.13, 5.88, 6.5], "O46": [10.47, 9.08, 10.67], "O47": [4.6, 10.59, 6.8], "O48": [6.67, 6.29, 7.18], "O49": [10.79, 1.36, 0.62], "O50": [6.79, 7.93, 2.67], "O51": [8.1, 8.82, 7.16], "O52": [8.65, 0.95, 5.89], "O53": [4.24, 0.82, 9.42], "O54": [1.63, 6.42, 0.53], "O55": [9.17, 5.02, 3.72], "O56": [5.76, 8.98, 8.79], "O57": [9.34, 3.94, 0.85], "O58": [4.66, 6.38, 8.94], "O59": [1.47, 1.1, 3.34], "O60": [4.83, 7.46, 4.8], "O61": [6.83, 0.99, 8.24], "O62": [3.39, 1.13, 1.27], "O63": [8.62, 7.1, 9.06], "Sn64": [8.69, 1.75, 7.75], "Sn65": [4.8, 8.21, 0.55], "Sn66": [8.45, 3.46, 2.54], "Sn67": [10.47, 0.45, 2.45], "Sn68": [7.52, 6.29, 3.62], "Sn69": [10.86, 5.73, 4.62], "Sn70": [1.47, 1.63, 7.98], "Sn71": [6.08, 0.25, 10.08], "Sn72": [10.66, 3.22, 10.93], "Sn73": [2.84, 7.24, 4.0], "Sn74": [9.73, 8.71, 8.5], "Sn75": [3.09, 5.03, 1.15], "Sn76": [2.69, 2.49, 2.64], "Sn77": [3.8, 9.54, 8.42], "Sn78": [9.28, 0.36, 10.7], "Sn79": [6.56, 6.97, 9.16], "Sn80": [8.96, 9.43, 5.39], "Sn81": [5.5, 9.03, 3.79], "Sn82": [6.33, 4.29, 6.68], "Sn83": [3.76, 4.58, 8.67], "Zn84": [6.49, 9.94, 7.06], "Zn85": [1.63, 7.0, 7.34], "Zn86": [8.45, 6.78, 6.69], "Zn87": [1.22, 9.57, 5.7], "Zn88": [3.29, 12.52, 10.73], "Zn89": [3.48, 0.83, 5.2], "Zn90": [1.49, 9.11, 10.17], "Zn91": [2.88, 10.1, 2.59], "Zn92": [0.2, 2.08, 5.11], "Zn93": [7.9, 8.67, 1.0], "Zn94": [4.91, 1.86, 7.58], "Zn95": [9.08, 5.74, -0.34], "Zn96": [4.62, 6.89, 6.7], "Zn97": [2.78, 4.05, 5.71], "Zn98": [1.08, 5.97, 9.87], "Zn99": [5.31, 3.67, 3.74], "Zn100": [6.99, 3.27, 9.94], "Zn101": [7.03, 1.41, 4.76], "Zn102": [5.46, 1.4, 1.66], "Zn103": [10.04, 4.49, 7.8], "Zn104": [6.26, 5.5, 0.57], "La105": [0.3, 7.62, 1.49]}}, "gap_in_hse06_ev": 2.51, "gap_in_r2scan_ev": 1.28, "levels": [{"charges": "0/−1", "above_valence_edge_in_hse06_ev": 0.63, "below_conduction_edge_in_hse06_ev": 1.88, "above_valence_edge_in_r2scan_ev": -0.17, "notes_on_hse06": ["Here the spin changes on the atoms beside the La, and hardly on the La itself."]}], "vertical_levels": [{"from_charge": "0", "to_charge": "−1", "above_valence_edge_in_hse06_ev": 2.75, "below_conduction_edge_in_hse06_ev": -0.24, "notes_on_hse06": ["Here it lies within the conduction band."]}], "states_in_hse06": [{"charge": "0", "unpaired_electrons": 1, "carriers": "on or beside the defect", "lowest_of_the_charges_tried_at_fermi_levels": "below 0.63 eV", "formation_energy_in_r2scan_ev": -2.71, "bonds_of_the_added_La": "O at 2.24, O at 2.31, O at 2.38, O at 2.40, O at 2.65, O at 2.66, O at 2.83 Å", "atoms_with_most_spin": [{"atom": "O19", "spin": 0.62, "from_the_added_atom_angstrom": 2.6, "bonds": "Zn at 2.01, Sn at 2.09, La at 2.65 Å"}, {"atom": "O12", "spin": 0.33, "from_the_added_atom_angstrom": 2.8, "bonds": "Sn at 2.01, Sn at 2.01, La at 2.83 Å"}], "other_minima": [{"uncorrected_energy_over_this_in_hse06_ev": -0.07, "unpaired_electrons": 1, "carriers": "some trapped elsewhere in the film"}, {"uncorrected_energy_over_this_in_hse06_ev": 0.5, "unpaired_electrons": 1}], "unpaired_electrons_tried_in_either_method": [1], "starts": {"HSE06": 4, "r²SCAN": 9}, "largest_force_ev_per_angstrom": 0.017, "relaxed_positions_of_atoms_that_moved_over_0.15_angstrom": {"O1": [6.96, 2.12, 2.87], "O4": [6.99, 4.82, 2.14], "O7": [0.8, 6.51, 3.43], "O8": [3.04, 8.27, 7.17], "O12": [10.17, 9.62, 3.61], "O13": [8.14, 3.74, 7.26], "O14": [8.79, 6.9, 1.43], "O16": [8.7, 7.45, 4.63], "O19": [9.18, 9.91, 1.66], "O22": [1.99, 6.08, 5.64], "O23": [2.17, 8.91, 4.27], "O25": [6.53, 5.15, 4.64], "O30": [8.88, 2.39, 9.6], "O31": [3.39, 5.47, 3.1], "O32": [10.62, 8.96, 6.39], "O33": [1.37, 9.77, 1.5], "O37": [4.4, 0.17, 3.75], "O39": [1.0, 3.67, 5.0], "O40": [1.92, 10.38, 8.8], "O42": [9.79, 10.76, 8.4], "O44": [7.88, 9.89, 10.5], "O46": [10.44, 9.3, 10.4], "O49": [10.38, 1.5, 0.57], "O50": [6.64, 7.91, 2.68], "O52": [8.72, 0.95, 5.67], "O54": [1.65, 6.26, 0.56], "O60": [4.63, 7.52, 4.94], "O63": [8.59, 7.28, 9.24], "Sn64": [8.63, 1.8, 7.51], "Sn67": [10.61, 0.55, 2.32], "Sn68": [7.77, 6.33, 3.26], "Sn69": [10.86, 5.54, 4.71], "Sn73": [2.78, 7.08, 4.05], "Sn74": [9.82, 8.7, 8.38], "Sn78": [9.29, 0.51, 10.33], "Sn80": [9.02, 9.43, 5.25], "Sn82": [6.32, 4.33, 6.52], "Zn85": [1.63, 6.85, 7.36], "Zn86": [8.37, 6.79, 6.45], "Zn87": [1.64, 9.4, 6.05], "Zn89": [3.55, 1.0, 5.33], "Zn90": [1.57, 9.62, 10.66], "Zn93": [7.69, 8.7, 1.04], "Zn99": [5.1, 4.41, 3.55], "Zn101": [6.93, 1.37, 4.64], "Zn102": [5.53, 1.73, 1.55], "La105": [0.13, 7.74, 1.68]}}, {"charge": "−1", "unpaired_electrons": 0, "lowest_of_the_charges_tried_at_fermi_levels": "above 0.63 eV", "formation_energy_in_r2scan_ev": -2.88, "correction_included_in_hse06_ev": 0.0, "bonds_of_the_added_La": "O at 2.25, O at 2.30, O at 2.32, O at 2.39, O at 2.62, O at 2.90, O at 2.94 Å", "unpaired_electrons_tried_in_either_method": [0], "starts": {"HSE06": 2, "r²SCAN": 8}, "largest_force_ev_per_angstrom": 0.036, "relaxed_positions_of_atoms_that_moved_over_0.15_angstrom": {"O1": [6.93, 2.14, 2.91], "O4": [6.99, 4.84, 2.15], "O7": [0.84, 6.49, 3.46], "O8": [3.03, 8.25, 7.2], "O9": [0.67, 7.51, 8.85], "O12": [10.22, 9.64, 3.71], "O14": [8.79, 6.93, 1.43], "O19": [9.12, 10.19, 1.34], "O22": [2.0, 6.05, 5.67], "O23": [2.23, 8.88, 4.34], "O25": [6.55, 5.12, 4.66], "O31": [3.43, 5.46, 3.14], "O33": [1.37, 9.68, 1.56], "O34": [2.0, 5.2, 8.45], "O37": [4.38, 0.17, 3.75], "O39": [0.98, 3.65, 5.05], "O40": [1.92, 10.4, 8.85], "O42": [9.84, 10.76, 8.55], "O43": [3.55, 3.97, 10.58], "O46": [10.45, 9.21, 10.45], "O49": [10.68, 1.44, 0.52], "O52": [8.74, 0.96, 5.75], "O54": [1.66, 6.25, 0.6], "O60": [4.68, 7.52, 4.97], "O63": [8.6, 7.21, 9.21], "Sn68": [7.76, 6.35, 3.28], "Sn69": [10.86, 5.52, 4.73], "Sn73": [2.82, 7.05, 4.1], "Sn78": [9.23, 0.41, 10.56], "Zn85": [1.62, 6.83, 7.39], "Zn86": [8.39, 6.82, 6.5], "Zn87": [1.61, 9.38, 6.07], "Zn89": [3.54, 1.0, 5.34], "Zn90": [1.56, 9.61, 10.72], "Zn91": [2.87, 10.01, 2.77], "Zn92": [0.24, 1.89, 5.07], "Zn93": [7.74, 8.77, 0.99], "Zn99": [5.11, 4.33, 3.6], "Zn102": [5.54, 1.67, 1.55], "La105": [0.14, 7.71, 1.71]}}]}